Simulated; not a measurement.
{"formula": "CdI2", "space_group": "R-3m", "property": "refractive index and optical absorption", "method": {"name": "r²SCAN with spin–orbit coupling, by independent particles, with the shift that would give HSE06's gap without the coupling, and without excitons, local fields or phonons", "program": "dft", "known_error": "In our tests it missed 15 measured gaps of compounds of Tl, Pb or Bi by 0.4 eV on average, mostly too low, and eight refractive indices were 4% too high."}, "notes": ["Each transition is smeared by 0.1 eV, which limits how well an onset is placed.", "Local fields would lower the index and the absorption most for light polarised perpendicular to its layers. In our tests on four layered semiconductors, that index less the one within the layers was 0.2 to 0.6 too high, so a large birefringence may be half the real one, and a small one many times too small or of the wrong sign.", "The onsets share the error of HSE06's gap. In our tests on 31 oxides and halides of Zn, Cd, Ga, In, Ge, Sn or Sb, HSE06's gap was nearly always narrower than the measured one, by 0.55 eV on average.", "The remaining notes are on the crystal's structure and ground state.", "The gap of a halide in r²SCAN+rVV10 is typically 25 to 35% too narrow, by our tests.", "With spin–orbit coupling a gap in r²SCAN+rVV10 is usually too narrow, so it needn't be nearer the real one than the gap without."], "values": {"refractive_index_at_long_wavelengths": 2.24, "electronic_permittivity": 5.0, "refractive_index_at_589_nm": 2.35, "refractive_index_at_589_nm_by_polarisation": {"across c": 2.36, "along c": 2.33}, "birefringence_at_long_wavelengths": 0.032, "birefringence_at_589_nm": 0.035, "abbe_number": 14, "onset_of_direct_absorption_at_1_per_μm_eV": 3.36, "onset_above_band_gap_eV": 0.41, "onset_of_direct_absorption_at_10_per_μm_eV": 3.89, "direct_absorption_at_589_nm_per_μm": 0, "efficiency_of_an_ideal_solar_cell_0.5_μm_thick_by_direct_absorption_percent": 1.8}, "measured": ["Measured on CdI2 (phase not stated): electronic permittivity 4.6 (in the basal plane, infrared reflectivity).", "Measured on CdI2 (phase not stated): electronic permittivity 4.3 (along c, infrared reflectivity).", "Measured on CdI2 (phase not stated): refractive index 2.7 (at 600 nm).", "Measured on CdI2 (phase not stated): size of the birefringence 0.3 (single crystal, at 400 nm, approximate, uniaxial negative, near absorption threshold).", "Measured on CdI2 (phase not stated): size of the birefringence 0.2 (single crystal, at 650 nm, approximate, uniaxial negative)."], "structure": {"cell": {"a": 4.246, "c": 62.05}, "sites": [["Cd", "3a", 0, 0, 0], ["Cd", "6c", 0, 0, 0.4444], ["I", "6c", 0, 0, 0.1388], ["I", "6c", 0, 0, 0.2499], ["I", "6c", 0, 0, 0.3611]], "relaxed_in": "r²SCAN+rVV10", "starting_structure": "a calculated one from the Materials Project"}, "ground_state": {"method": "r²SCAN+rVV10", "program": "dft", "energy_above_hull_meV_per_atom": 0, "magnetic_order": "none"}, "notes_on_the_results": {"notes": ["Every transition is moved up by 0.52 eV, which without the coupling would make the least direct gap 3.42 eV, as in HSE06. The coupling narrows r²SCAN's least direct gap by 0.18 eV, to 2.71 eV, which the shift makes 3.24 eV. It narrows r²SCAN's band gap by 0.30 eV, and the same change turns the 3.25 eV in HSE06 into 2.95 eV.", "Some polarisation reaches 1 per μm at 3.29 eV, and at 3.41 eV all of them do, a spread of 0.12 eV. By axis, it is first reached at 3.41 eV across c and 3.29 eV along c.", "Up to 10 eV, the mean ε₂, smoothed by 0.1 eV, has peaks of 5.9 at 5.2 eV and 8.9 at 6.7 eV.", "Sunlight (AM1.5G) offers 2.1 mA/cm² above the band gap of 2.95 eV, of which a film 500 nm thick on a mirror, with no reflection at its front, absorbs 0.8 by direct transitions. With only the radiative loss of a perfect absorber with that gap, a film's efficiency would be 1.8%.", "Without the coupling, by the same functional and shift, absorption would reach 1 per μm at 3.62 eV, which is 0.37 eV above its band gap of 3.25 eV; the index at 589 nm would be 2.33; the Abbe number would be 15.5; a film's efficiency would be 0.8%."]}, "run_times": {"this_property": ["r²SCAN single point, 2 runs (9 atoms): 8 s (49 k-points) and 14 s (169 k-points) on 4 vCPUs (AMD EPYC).", "r²SCAN single point with band energies, 3 runs (9 atoms, 49 k-points): from 14 s (bands at 25 k-points) to 19 s (bands at 48 k-points) on 4 vCPUs (AMD EPYC), summing to 50 s.", "HSE06 single point with band energies (9 atoms, 49 k-points, bands at 6 k-points): 44 s on 16 vCPUs (AMD EPYC).", "r²SCAN+SOC single point with band energies (9 atoms, 49 k-points, with a search for the band edges over many further k-points): 9 s on 16 vCPUs (AMD EPYC).", "r²SCAN+SOC single point with independent-particle optics (9 atoms, 49 k-points, 3,136-point k-mesh for the optics, 274 bands): 8.4 min on 16 vCPUs (AMD EPYC).", "r²SCAN single point with independent-particle optics (9 atoms, 49 k-points, 3,136-point k-mesh for the optics, 137 bands): 59 s on 16 vCPUs (AMD EPYC).", "r²SCAN single point with independent-particle optics (9 atoms, 64 k-points, 137 bands, k·p interpolation between the k-points): 71 s on 4 vCPUs (AMD EPYC).", "Together these used 2.9 vCPU-hours."]}}